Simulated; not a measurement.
{"formula": "ErAgS2", "space_group": "I4_1md", "property": "Seebeck coefficient against doping and temperature", "of": {"carriers": "electrons"}, "method": {"name": "Boltzmann equation at a constant relaxation time, on HSE06's bands without spin–orbit coupling, as our own script fitted them to its levels and r²SCAN's", "program": "Our DFT code and BoltzTraP2 26.3.1", "known_error": "In our only tests with gaps over 1 eV in r²SCAN, on three oxides and TiCoSb, whose gaps reach 2.2 eV, it fell short of all 14 measured coefficients, typically by a third. Those tests were with spin–orbit coupling."}, "notes": ["BoltzTraP2 interpolated the bands from 163 k-points that symmetry leaves distinct, and misses further points near the edges by about 2 meV.", "Each mass is that of one parabolic band with as many electrons and the same conductivity or Seebeck coefficient.", "The values without an axis are for grains of all orientations side by side.", "While one sign of carrier conducts, the coefficient depends on how the relaxation time changes with energy, and not on its length. The second set of values has scattering in proportion to the density of states, which in doped crystals missed measurements by more, nearly always falling short, and sometimes had the wrong sign.", "Doping only moves the Fermi level in the static crystal's bands, which is crude at 10²¹ per cm³. Phonon drag and polarons are left out, and whether the crystal can be so doped or so heated isn't calculated.", "The remaining notes are on the crystal's structure and ground state.", "A real form can lie above another if it is made at high pressure or temperature. DFT can also misrank two forms, as r²SCAN puts rutile above anatase, and hcp Co above bcc.", "Er is calculated as trivalent, with its 4f electrons held in the core, so their moment and levels are left out. Its PAW file is pslibrary's, regenerated with an added f projector that was set by agreement with VASP.", "r²SCAN puts Cu's and Ag's filled d levels too high, so such a compound's gap is typically 0.6 to 1.1 eV too narrow, and can close."], "caution": "Some of these results are doubtful; see the notes after them.", "values": {"net_doping_per_cm3": [1e+18, 1e+19, 1e+20, 1e+21], "seebeck_coefficient_microvolt_per_K": {"300 K": [-328, -147, -39, null], "600 K": [-420, -229, -90, -90], "900 K": [-495, -303, -156, -123]}, "seebeck_coefficient_with_scattering_by_density_of_states_microvolt_per_K": {"300 K": [-278, -107, -14, null], "600 K": [-364, -176, -28, 79], "900 K": [-420, -226, -59, 63]}, "seebeck_coefficient_by_axis_microvolt_per_K": {"a": {"300 K": [-329, -148, -43, null], "600 K": [-424, -233, -102, -101], "900 K": [-508, -317, -177, -136]}, "c": {"300 K": [-326, -145, -33, null], "600 K": [-414, -222, -69, -44], "900 K": [-474, -280, -117, -68]}}, "conductivity_over_relaxation_time_1e18_per_ohm_m_s": {"300 K": [0.1, 0.98, 8.2, null], "600 K": [0.094, 0.92, 7.5, 32], "900 K": [0.079, 0.77, 6.2, 30]}, "conductivity_over_relaxation_time_by_axis_1e18_per_ohm_m_s": {"a": {"300 K": [0.088, 0.86, 7.6, null], "600 K": [0.083, 0.82, 7.1, 39], "900 K": [0.073, 0.72, 6.1, 37]}, "c": {"300 K": [0.13, 1.2, 9.4, null], "600 K": [0.11, 1.1, 8.3, 18], "900 K": [0.091, 0.88, 6.4, 17]}}, "fermi_level_above_the_conduction_band_bottom_eV": {"300 K": [-0.03, 0.05, 0.26, null], "600 K": [-0.12, 0.01, 0.23, 0.49], "900 K": [-0.24, -0.06, 0.18, 0.46]}, "conductivity_mass_in_electron_masses": {"300 K": [0.28, 0.29, 0.34, null], "600 K": [0.3, 0.31, 0.38, 0.89], "900 K": [0.35, 0.36, 0.46, 0.93]}, "seebeck_mass_in_electron_masses": {"300 K": [0.27, 0.28, 0.28, null], "600 K": [0.28, 0.28, 0.34, 1.6], "900 K": [0.34, 0.35, 0.47, 1.5]}, "highest_power_factor_over_relaxation_time_1e10_W_per_m_K2_s": {"300 K": 8.9, "600 K": 26, "900 K": 46}, "doping_at_that_power_factor_per_cm3": {"300 K": 9e+20, "600 K": 1e+21, "900 K": 1e+21}, "seebeck_coefficient_at_that_power_factor_microvolt_per_K": {"300 K": -54, "600 K": -90, "900 K": -123}, "with_a_coefficient_of_at_least_100_microvolt_per_K": {"highest_power_factor_over_relaxation_time_1e10_W_per_m_K2_s": {"300 K": 2.1, "600 K": 5.9}, "doping_at_that_power_factor_per_cm3": {"300 K": 1e+19, "600 K": 4e+19}, "seebeck_coefficient_at_that_power_factor_microvolt_per_K": {"300 K": -137, "600 K": -125}}, "gap_of_these_bands_eV": 1.89}, "structure": {"cell": {"a": 5.374, "c": 11.9}, "sites": [["Ag", "4a", 0, 0, 0], ["Er", "4a", 0, 0, 0.462], ["S", "4a", 0, 0, 0.2318], ["S", "4a", 0, 0, 0.6878]], "relaxed_in": "r²SCAN", "starting_structure": "a calculated one from the Materials Project"}, "ground_state": {"method": "r²SCAN", "program": "our DFT code", "energy_above_hull_meV_per_atom": 18, "magnetic_order_without_4f_moments": "none"}, "notes_on_the_results": {"notes": ["The bands are r²SCAN's, corrected by a fit to HSE06's own levels at 59 k-points. Near the edges the fit misses a point that is left out of it by about 2 meV, on average.", "The bands have a gap of 1.89 eV, against a gap of 1.32 eV in r²SCAN. The 4f electrons of Er are held in the core. That leaves out their moments, which would scatter the carriers, and their levels, which may lie in the gap and trap them.", "Within 0.3 eV of their bottom, the conduction bands have minima at Γ (one valley).", "These bands leave out spin–orbit coupling, which our DFT code can't give with the PAW files that we made to hold 4f in the core. It would change the coefficient wherever it splits or moves a band's edge. In VASP's r²SCAN, the bands have a gap of 1.30 eV with it, and a gap of 1.31 eV without.", "A null Seebeck coefficient at one doping is where the Fermi level would lie over 0.5 eV beyond the gap, which wasn't calculated.", "The highest power factor is sought among the dopings of 10¹⁷ to 10²¹ per cm³ that give the coefficient the carriers' own sign, and leave the Fermi level within 0.5 eV of the gap. At 300, 600 and 900 K it is still rising at one of those limits. At 300 and 600 K its coefficient is under 100 μV/K in size, so the carriers' own conduction of heat would leave a poor thermoelectric.", "The remaining notes are on the crystal's structure and ground state.", "The crystal lies 18 meV per atom above another structure of this formula, one built by analogy in space group Pnma."]}, "run_times": {"this_property": ["Our DFT code, r²SCAN single point with band energies, 5 runs (8 atoms, 75 k-points): from 7 s (bands at 4 k-points) to 24 s (bands at 94 k-points) on 4 vCPUs (AMD EPYC), summing to 76 s.", "Gaussian-process model of a hybrid's correction to the bands, 3 runs: 1 s each on 4 vCPUs (Intel Xeon), summing to 3 s.", "Our DFT code, HSE06 single point with band energies, 2 runs (8 atoms, 75 k-points, light settings): 3.4 min (bands at 20 k-points) and 4.7 min (bands at 27 k-points) on 16 vCPUs (AMD EPYC).", "BoltzTraP2, band interpolation and Boltzmann transport (8 atoms, 8 bands, 163 irreducible k-points): 3 s on 4 vCPUs (Intel Xeon).", "BoltzTraP2, band interpolation and search for valleys (8 atoms, 8 bands, 163 irreducible k-points): 2 s on 4 vCPUs (Intel Xeon).", "Together these used 2.2 vCPU-hours."]}}